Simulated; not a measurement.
{"formula": "BS", "space_group": "R-3m", "property": "infrared spectrum", "method": {"name": "r²SCAN+rVV10, from the harmonic vibrations at Γ and the Born charges, with the response to a field in r²SCAN", "program": "dft", "known_error": "In our tests of r²SCAN on 200 measured infrared and Raman lines of 41 crystals, half of the frequencies were within 1.6% and nine in ten within 7%, soft ones worst, but no intensity was compared with a measurement."}, "notes": ["By symmetry, the optical modes are 2A1g + 2Eg, seen in Raman spectra alone; and A2u + Eu, seen in infrared spectra alone.", "The lines are at their harmonic, transverse frequencies. Stability away from Γ wasn't calculated. Intensities are areas, averaged over directions and for a mole of the formula as it's written. A relative one has the largest as 100, and is null where symmetry forbids the line. Brackets give the direction of the field that is absorbed. Only the main shares of the kinetic energy are given. A line with no motion named may still stretch bonds.", "The remaining notes are on the crystal's structure and ground state.", "The gap in r²SCAN+rVV10 is typically 20 to 30% too narrow, by our tests."], "structure": {"cell": {"a": 3.05, "c": 20.446}, "sites": [["B", "6c", 0, 0, 0.0415], ["S", "6c", 0, 0, 0.251]], "relaxed_in": "r²SCAN+rVV10", "starting_structure": "a calculated one from the Open Quantum Materials Database"}, "values": {"infrared_active_lines": 2, "strongest_line_cm-1": 652, "its_intensity_km_per_mol": 338, "total_intensity_km_per_mol": 341, "highest_polar_longitudinal_frequency_cm-1": 707, "lines": [{"frequency_cm-1": 211, "symmetry": "Eg", "relative_intensity": null, "raman_active": true, "kinetic_energy": "S 84%, B 16%"}, {"frequency_cm-1": 322, "symmetry": "A1g", "relative_intensity": null, "raman_active": true, "kinetic_energy": "S 97%"}, {"frequency_cm-1": 652, "symmetry": "Eu (⊥ c)", "relative_intensity": 100, "raman_active": false, "kinetic_energy": "B 75%, S 25%", "motion": "shifts B₂ groups"}, {"frequency_cm-1": 685, "symmetry": "Eg", "relative_intensity": null, "raman_active": true, "kinetic_energy": "B 84%, S 16%", "motion": "turns B₂ groups"}, {"frequency_cm-1": 706, "symmetry": "A2u (∥ c)", "relative_intensity": 1, "raman_active": false, "kinetic_energy": "B 75%, S 25%", "motion": "shifts B₂ groups"}, {"frequency_cm-1": 1046, "symmetry": "A1g", "relative_intensity": null, "raman_active": true, "kinetic_energy": "B 97%", "motion": "stretches B–B"}]}, "ground_state": {"method": "r²SCAN+rVV10", "program": "dft", "energy_above_hull_meV_per_atom": 0, "magnetic_order": "none"}, "notes_on_the_results": {"notes": ["The Born charges, as means over directions and each element's atoms, are 0.85 for B and −0.85 for S."]}, "run_times": {"this_property": ["r²SCAN+rVV10 finite-difference Γ-point phonons with their ground state (4 atoms, 200 k-points): 7 s on 4 vCPUs (AMD EPYC 9R45).", "r²SCAN DFPT permittivity and Born charges with their ground state (4 atoms, 200 k-points, 200-point k-mesh for the density and further k-points of its own for the field's response): 9 s on 4 vCPUs (Intel Xeon 6975P-C).", "Together these used 64 vCPU-seconds."]}}